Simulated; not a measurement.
{"formula": "BaCa", "space_group": "P4/nmm", "property": "Bader charges", "method": {"name": "r²SCAN, with Bader's analysis of the density", "program": "our DFT code", "known_error": "In our tests on over 100 crystals, our DFT code's and VASP's mean charges of an element differed by 0.01 e in the median, and by about 0.3 e at most, in perchlorates, where our DFT code's match a calculation with all the electrons."}, "notes": ["A Bader charge is not an oxidation state: in a salt it's usually smaller, and in an alloy it also counts how the atoms share the space.", "Our own script averages the atoms' charges, and gives any maximum of the density on a bond between two like atoms of a non-metal or metalloid to those atoms.", "Electrons between the atoms, as in an electride, count as an atom's unless the density has a maximum there."], "caution": "The crystal's structure or ground state is in some doubt; see the notes after the results.", "values": {"mean_charges_e": {"Ba": 0.37, "Ca": -0.37}, "mean_basin_volumes_Å3": {"Ba": 54.9, "Ca": 54.8}}, "structure": {"origin_choice": 2, "cell": {"a": 4.607, "c": 10.352}, "sites": [["Ba", "2c", 0.25, 0.25, 0.1532], ["Ca", "2c", 0.25, 0.25, 0.5959]], "relaxed_in": "r²SCAN", "starting_structure": "a calculated one from the Alexandria database"}, "ground_state": {"method": "r²SCAN", "program": "our DFT code", "energy_above_hull_meV_per_atom": 21, "magnetic_order": "none", "kind_of_order_is_decided_in_this_method": false}, "notes_on_the_results": {"notes": ["The remaining notes are on the crystal's structure and ground state.", "No moments are counted, by the atomic spheres and the net moment, but the run that gives the ground state's energy is spin-polarised, which the real crystal may not be. Its spin density's absolute value adds up to 0.47 μB per atom. Other results here may be for a state without spin. A rougher run with a net moment of 1 μB held in the primitive cell lay 7.1 meV per atom lower, so a state with moments probably lies lower."]}, "run_times": {"this_property": ["Our DFT code, r²SCAN single point with Bader charges, 2 runs (4 atoms, 968 k-points, spin-polarised): 2.2 to 5.5 min each on 4 vCPUs (AMD EPYC)."]}}